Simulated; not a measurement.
{"material": "amorphous Ge₀.₆Al₀.₄O₁.₈ on GaN", "family": "amorphous insulators on GaN and silicon carbide", "design": {"channel": "GaN", "host": "Ge", "guest": "Al", "share": 0.4, "nitrogen": 0}, "what": "one cell of amorphous Ge₀.₆Al₀.₄O₁.₈", "formula": "Al16Ge24O72", "method": "Quenched from the melt with the learned potential PET-MAD, which also gave the vibrations, and relaxed with its cell in r²SCAN (our DFT code). The gap with vibrations is from one snapshot, so its difference from the gap at rest is noisy. A gap is at Γ. It passes over one filled level for every 20 anions, and up to as many empty ones that are spread over fewer than ten atoms. The optical permittivity is from r²SCAN in VASP.", "check_against_measurements": {"summary": "Barriers for holes were compared with 18 photoemission values from three groups, mostly of simple oxides on GaN. A change of insulator within one group's values was 0.63 eV off, against 1.03 eV for predicting no change, but among the metal oxides alone it was hardly better than predicting no change. Barriers for electrons failed the same check (1.6 eV off, no better than no change), and oxynitrides, the interface's own dipole and the other properties are unchecked.", "properties": {"barrier for holes": {"bar": "missed, with an error in a change of 0.63 eV, where 0.5 was allowed and predicting no change gives 1.03", "least_change_taken_as_resolved": "0.65 eV"}}, "failed": {"barrier for electrons": "an error in a change of 1.63 eV, against a bar of 0.50 and 1.60 for predicting no change"}}, "known_limit": "Against 12 measured cases on GaN and SiC, ten of this method's conduction edges were within about 0.8 eV, as often high as low. MgO's was about 3 eV too low, and that of an oxide of Al and Ti 1.5 eV too high. So a change in the barrier for electrons between insulators was no better than predicting none.", "caveats": ["By our own rule, a cell is partly crystallised if its cations' strongest Bragg peak is over half a perfect crystal's. Glassy ones have 0.15 to 0.4 of it, and some lie between.", "The hybrid's gaps of these glasses can miss those of real films by about 2 eV either way. Silica's is 9.9 eV against a measured 8.9 (Afanas'ev and Stesmans, 2000), and MgO's barriers on GaN are 2.3 eV for holes and 0.1 for electrons, against a measured 1.2 and 2.8 (Supardan and colleagues, 2019)."], "quench_ps": 13.8, "partly_crystallised": false, "density_g_cm3": 3.027, "optical_permittivity_zz": 2.395, "gap_ev": {"r2scan": 3.01, "hse06": 4.187, "dielectric_dependent_pbe0": 6.692, "dielectric_dependent_pbe0_with_vibrations": 6.306}, "cations": {"Al": {"anions_around": 4.438, "median_bond_angstrom": 1.789}, "Ge": {"anions_around": 4.208, "median_bond_angstrom": 1.765}}, "largest_force_left_ev_angstrom": 0.052, "structure_from_learned_potential": {"lattice_angstrom": [[12.227, 0.0, 0.0], [0.0, 12.227, 0.0], [0.0, 0.0, 12.227]], "sites_fractional": [["Al", 0.1842, 0.4615, 0.3538], ["O", 0.0993, 0.1012, 0.2927], ["Ge", 0.9054, 0.7567, 0.4176], ["O", 0.5921, 0.4177, 0.6176], ["Ge", 0.1955, 0.7301, 0.0955], ["Al", 0.1372, 0.1369, 0.9074], ["Al", 0.3, 0.9914, 0.0427], ["O", 0.0172, 0.8918, 0.6991], ["O", 0.1429, 0.0678, 0.7823], ["O", 0.6689, 0.4224, 0.0777], ["O", 0.291, 0.6134, 0.0806], ["Ge", 0.9782, 0.0939, 0.3778], ["Ge", 0.7755, 0.6509, 0.8165], ["O", 0.0629, 0.4648, 0.0427], ["O", 0.0879, 0.5649, 0.3766], ["O", 0.8955, 0.7436, 0.8514], ["O", 0.1774, 0.9244, 0.5903], ["Ge", 0.9638, 0.512, 0.4285], ["O", 0.4757, 0.5193, 0.9673], ["Al", 0.3446, 0.5443, 0.2087], ["O", 0.2674, 0.8279, 0.0203], ["O", 0.7219, 0.7368, 0.7118], ["Al", 0.1686, 0.7859, 0.3625], ["Ge", 0.5347, 0.9049, 0.9731], ["O", 0.7827, 0.5331, 0.7403], ["O", 0.4008, 0.9524, 0.9397], ["O", 0.248, 0.4865, 0.8399], ["O", 0.1017, 0.3331, 0.3069], ["O", 0.367, 0.6626, 0.8793], ["O", 0.803, 0.9402, 0.7181], ["Ge", 0.1639, 0.3921, 0.1022], ["Ge", 0.1291, 0.5506, 0.775], ["O", 0.9945, 0.9217, 0.1263], ["O", 0.6634, 0.6521, 0.9136], ["O", 0.9402, 0.2706, 0.1602], ["Ge", 0.139, 0.4188, 0.5808], ["Al", 0.9479, 0.3155, 0.2915], ["O", 0.4624, 0.2976, 0.0726], ["Ge", 0.35, 0.2706, 0.9706], ["O", 0.4182, 0.9134, 0.5386], ["O", 0.5348, 0.8678, 0.11], ["O", 0.1852, 0.7361, 0.2324], ["Ge", 0.2843, 0.3438, 0.7659], ["Al", 0.9017, 0.2189, 0.0381], ["O", 0.1569, 0.5532, 0.6385], ["O", 0.3588, 0.9974, 0.1754], ["Al", 0.0193, 0.988, 0.003], ["Ge", 0.5261, 0.6445, 0.8667], ["Ge", 0.3293, 0.5395, 0.9524], ["Ge", 0.1561, 0.9356, 0.7378], ["O", 0.8825, 0.6263, 0.4646], ["Al", 0.9591, 0.459, 0.9463], ["O", 0.316, 0.2131, 0.2654], ["O", 0.2286, 0.9171, 0.3741], ["Ge", 0.3793, 0.6536, 0.4492], ["Ge", 0.7495, 0.8479, 0.6253], ["Al", 0.4682, 0.4814, 0.6346], ["O", 0.6449, 0.9816, 0.9329], ["Ge", 0.7626, 0.0094, 0.0118], ["O", 0.1559, 0.3317, 0.6967], ["O", 0.8381, 0.5421, 0.9537], ["O", 0.2185, 0.2554, 0.8903], ["O", 0.4808, 0.7363, 0.4003], ["O", 0.4743, 0.498, 0.1869], ["O", 0.5025, 0.7949, 0.8789], ["O", 0.0003, 0.4266, 0.5403], ["O", 0.6449, 0.8651, 0.5367], ["O", 0.5443, 0.9367, 0.338], ["O", 0.0436, 0.8051, 0.4366], ["O", 0.1307, 0.6842, 0.8259], ["O", 0.7808, 0.1443, 0.0381], ["O", 0.8678, 0.7833, 0.2831], ["O", 0.0065, 0.0369, 0.5025], ["O", 0.7639, 0.9238, 0.1276], ["Ge", 0.0318, 0.7409, 0.91], ["O", 0.8842, 0.0048, 0.315], ["O", 0.358, 0.3973, 0.6601], ["Ge", 0.2875, 0.8919, 0.4997], ["Ge", 0.1742, 0.215, 0.2568], ["O", 0.4133, 0.5896, 0.5656], ["O", 0.1671, 0.0276, 0.0028], ["O", 0.9194, 0.219, 0.3902], ["O", 0.0138, 0.4888, 0.821], ["O", 0.8769, 0.9667, 0.9324], ["O", 0.4057, 0.3125, 0.8468], ["O", 0.3467, 0.1418, 0.0336], ["O", 0.2271, 0.4008, 0.4739], ["O", 0.5374, 0.1043, 0.1817], ["O", 0.3201, 0.5703, 0.3461], ["O", 0.2292, 0.4572, 0.2134], ["Al", 0.5282, 0.8605, 0.4561], ["Ge", 0.8808, 0.9104, 0.2111], ["O", 0.0032, 0.1374, 0.9672], ["O", 0.264, 0.8584, 0.7827], ["O", 0.2918, 0.4085, 0.0228], ["O", 0.2609, 0.7409, 0.4732], ["Al", 0.659, 0.4622, 0.7303], ["O", 0.0656, 0.6978, 0.0414], ["Al", 0.908, 0.9005, 0.8047], ["Al", 0.0195, 0.9073, 0.5501], ["Ge", 0.7478, 0.4253, 0.9568], ["Al", 0.4068, 0.1592, 0.1679], ["O", 0.0479, 0.8823, 0.896], ["O", 0.8715, 0.341, 0.9587], ["O", 0.1645, 0.2512, 0.1117], ["O", 0.536, 0.56, 0.7533], ["Al", 0.3454, 0.8154, 0.8882], ["O", 0.8959, 0.4412, 0.3287], ["O", 0.8717, 0.8407, 0.5335], ["Ge", 0.5013, 0.9691, 0.2116], ["Ge", 0.5278, 0.4268, 0.0787], ["O", 0.6609, 0.3886, 0.8543]]}, "structure_after_r2scan": {"lattice_angstrom": [[12.039, 0.02, -0.013], [0.02, 12.34, -0.016], [-0.013, -0.016, 12.284]], "sites_fractional": [["Al", 0.1842, 0.4596, 0.3542], ["O", 0.1011, 0.1019, 0.2966], ["Ge", 0.9055, 0.7592, 0.4136], ["O", 0.5922, 0.4153, 0.6197], ["Ge", 0.1941, 0.7292, 0.0959], ["Al", 0.1368, 0.137, 0.904], ["Al", 0.3019, 0.9957, 0.041], ["O", 0.0162, 0.8928, 0.6991], ["O", 0.1445, 0.0671, 0.7801], ["O", 0.6728, 0.4252, 0.0805], ["O", 0.2885, 0.611, 0.0826], ["Ge", 0.9775, 0.0953, 0.3805], ["Ge", 0.7764, 0.6485, 0.8147], ["O", 0.0646, 0.4656, 0.0472], ["O", 0.0849, 0.5615, 0.3725], ["O", 0.8951, 0.743, 0.85], ["O", 0.178, 0.9231, 0.5902], ["Ge", 0.9587, 0.5124, 0.4241], ["O", 0.4772, 0.519, 0.9697], ["Al", 0.3442, 0.5459, 0.2113], ["O", 0.2658, 0.8257, 0.0208], ["O", 0.7242, 0.7295, 0.7057], ["Al", 0.1723, 0.7889, 0.3608], ["Ge", 0.5349, 0.9029, 0.9723], ["O", 0.7838, 0.5293, 0.7425], ["O", 0.3995, 0.9508, 0.9399], ["O", 0.248, 0.4861, 0.8412], ["O", 0.1009, 0.3325, 0.3051], ["O", 0.365, 0.6608, 0.8827], ["O", 0.7983, 0.9343, 0.7198], ["Ge", 0.1656, 0.3903, 0.1049], ["Ge", 0.1309, 0.5544, 0.7755], ["O", 0.9959, 0.9272, 0.1263], ["O", 0.6636, 0.6538, 0.9109], ["O", 0.935, 0.2647, 0.1628], ["Ge", 0.1344, 0.4217, 0.582], ["Al", 0.9446, 0.3135, 0.292], ["O", 0.4666, 0.2992, 0.0733], ["Ge", 0.3535, 0.2719, 0.9707], ["O", 0.4229, 0.9085, 0.5395], ["O", 0.5371, 0.8677, 0.109], ["O", 0.1886, 0.7354, 0.2329], ["Ge", 0.2817, 0.3441, 0.7677], ["Al", 0.9009, 0.2204, 0.0369], ["O", 0.1548, 0.5555, 0.6388], ["O", 0.3603, 0.9997, 0.1731], ["Al", 0.0194, 0.989, 0.0011], ["Ge", 0.5242, 0.6423, 0.8674], ["Ge", 0.3287, 0.5381, 0.9551], ["Ge", 0.157, 0.9352, 0.7373], ["O", 0.8781, 0.6291, 0.4545], ["Al", 0.9611, 0.4628, 0.9497], ["O", 0.3182, 0.2133, 0.2632], ["O", 0.2343, 0.9172, 0.3744], ["Ge", 0.379, 0.6513, 0.451], ["Ge", 0.7507, 0.8426, 0.6246], ["Al", 0.4665, 0.4788, 0.6358], ["O", 0.6439, 0.9807, 0.9301], ["Ge", 0.7611, 0.0139, 0.009], ["O", 0.1496, 0.3372, 0.6991], ["O", 0.8378, 0.5434, 0.9554], ["O", 0.2188, 0.2547, 0.8887], ["O", 0.4813, 0.732, 0.4], ["O", 0.4758, 0.5011, 0.1883], ["O", 0.5011, 0.7925, 0.882], ["O", 0.9941, 0.4326, 0.5396], ["O", 0.6491, 0.8585, 0.5312], ["O", 0.5437, 0.9323, 0.3358], ["O", 0.0451, 0.8074, 0.433], ["O", 0.1356, 0.6862, 0.8286], ["O", 0.7768, 0.1488, 0.0291], ["O", 0.8672, 0.7902, 0.2806], ["O", 0.0056, 0.0351, 0.5027], ["O", 0.7622, 0.9335, 0.1276], ["Ge", 0.032, 0.7409, 0.91], ["O", 0.8814, 0.0093, 0.3153], ["O", 0.3543, 0.3961, 0.6607], ["Ge", 0.2898, 0.8903, 0.5012], ["Ge", 0.1743, 0.2145, 0.2563], ["O", 0.4128, 0.587, 0.5664], ["O", 0.1682, 0.0283, 0.9985], ["O", 0.9196, 0.2202, 0.3936], ["O", 0.0132, 0.4989, 0.8258], ["O", 0.8764, 0.9675, 0.9315], ["O", 0.4069, 0.3157, 0.8476], ["O", 0.3512, 0.1434, 0.032], ["O", 0.223, 0.4, 0.4755], ["O", 0.5427, 0.1022, 0.1817], ["O", 0.3185, 0.5686, 0.3485], ["O", 0.2323, 0.4543, 0.2154], ["Al", 0.5301, 0.8559, 0.4526], ["Ge", 0.8806, 0.9168, 0.2106], ["O", 0.0025, 0.1379, 0.9663], ["O", 0.2661, 0.8578, 0.7813], ["O", 0.2923, 0.407, 0.0232], ["O", 0.2607, 0.7409, 0.4737], ["Al", 0.6583, 0.459, 0.733], ["O", 0.0619, 0.6984, 0.0421], ["Al", 0.9069, 0.8989, 0.8054], ["Al", 0.0196, 0.9064, 0.5499], ["Ge", 0.749, 0.4268, 0.9582], ["Al", 0.4106, 0.1587, 0.1672], ["O", 0.0478, 0.8812, 0.8961], ["O", 0.8751, 0.3439, 0.9608], ["O", 0.1634, 0.2507, 0.112], ["O", 0.5332, 0.5571, 0.7549], ["Al", 0.343, 0.8136, 0.8906], ["O", 0.8906, 0.4387, 0.3267], ["O", 0.8748, 0.8378, 0.5338], ["Ge", 0.5045, 0.9687, 0.21], ["Ge", 0.5295, 0.4286, 0.0817], ["O", 0.6595, 0.389, 0.858]]}, "run_times": ["r²SCAN and HSE06 on the channel's crystal in our DFT code (4 atoms): 11 s on 16 vCPUs (Intel Xeon).", "melt, quench and vibrations of the glass with PET-MAD, 6 runs (112 atoms): 2,410 to 2,509 s each on 4 vCPUs (AMD EPYC).", "r²SCAN relaxation of the glass in our DFT code, 6 runs (112 atoms): 117 to 485 s each on 16 vCPUs (AMD EPYC, Intel Xeon).", "levels of the glass in our DFT code, once with HSE06 and twice with dielectric-dependent PBE0, 6 runs (112 atoms): 287 to 1,444 s each on 16 vCPUs (AMD EPYC, Intel Xeon).", "melt and quench of the insulator on the channel with PET-MAD, 10 runs (303 atoms): 729 to 2,668 s each on 16 vCPUs (AMD EPYC, Intel Xeon).", "r²SCAN relaxation of the stack in our DFT code, 10 runs (393 atoms): 358 to 1,176 s each on 16 vCPUs (AMD EPYC, Intel Xeon)."]}